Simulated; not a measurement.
{"formula": "Sr2Zn4GaSi3", "space_group": "P-4m2", "property": "electric field gradients and quadrupole couplings", "method": {"name": "r²SCAN", "program": "dft", "known_error": "In our tests on 74 crystals, 83 quadrupole couplings of various elements lay typically 10% from the measured ones, and within 25% four times in five, though small ones can be far off."}, "notes": ["The gradients are for atoms at rest. Vzz is the tensor's principal value of largest size. A coupling is the size of eQVzz/h, for the isotope's tabulated quadrupole moment Q (Stone, IAEA, INDC(NDS)-0833, 2021). A site's number counts its element's sites in the structure's order."], "caution": "Some of these results are doubtful; see the notes after them.", "values": {"sites": {"Sr": {"Vzz_1e21_V_per_m2": 2.53, "asymmetry": 0.38, "isotope": "87Sr", "quadrupole_coupling_size_MHz": 18.7, "highest_NQR_line_MHz": 3.08}, "Zn1": {"Vzz_1e21_V_per_m2": -2.54, "asymmetry": 0.0, "isotope": "67Zn", "quadrupole_coupling_size_MHz": 7.5, "highest_NQR_line_MHz": 2.25}, "Zn2": {"Vzz_1e21_V_per_m2": -2.88, "asymmetry": 0.0, "isotope": "67Zn", "quadrupole_coupling_size_MHz": 8.5, "highest_NQR_line_MHz": 2.55}, "Zn3": {"Vzz_1e21_V_per_m2": -2.8, "asymmetry": 0.14, "isotope": "67Zn", "quadrupole_coupling_size_MHz": 8.25, "highest_NQR_line_MHz": 2.47}, "Ga": {"Vzz_1e21_V_per_m2": -10.2, "asymmetry": 0.0, "Vzz_axis": "along c", "isotope": "69Ga", "quadrupole_coupling_size_MHz": 42.2, "highest_NQR_line_MHz": 21.1}, "Si1": {"Vzz_1e21_V_per_m2": -4.07, "asymmetry": 0.0}, "Si2": {"Vzz_1e21_V_per_m2": -0.09, "asymmetry": 0.61}}}, "structure": {"cell": {"a": 4.251, "c": 10.634}, "sites": [["Sr", "2g", 0, 0.5, 0.246], ["Zn", "1a", 0, 0, 0], ["Zn", "1b", 0.5, 0.5, 0], ["Zn", "2g", 0, 0.5, 0.6366], ["Ga", "1c", 0.5, 0.5, 0.5], ["Si", "1d", 0, 0, 0.5], ["Si", "2g", 0, 0.5, 0.8677]], "relaxed_in": "r²SCAN", "starting_structure": "a calculated one from the Alexandria database"}, "ground_state": {"method": "r²SCAN", "program": "dft", "energy_above_hull_meV_per_atom": 19, "magnetic_order": "none"}, "notes_on_the_results": {"notes": ["By Löwdin's projections, Ga's p orbital along the axis of Vzz holds 1.09 electrons, and the two across it 0.74 each on average. These counts move charge from anions to cations, so they compare only between sites with like neighbours, and to about 0.03 electron. In our tests such counts followed large changes of a gradient, but not always those of about 10%.", "At Sr, Zn1, Zn2, Zn3, Si1 and Si2, a coarser mesh of k-points may change the gradient by up to a quarter, or by 0.04 × 10²¹ V/m² where it is small."]}, "run_times": {"this_property": ["r²SCAN single point with electric field gradients (10 atoms, 2,000 k-points): 28 s on 16 vCPUs (AMD EPYC).", "r²SCAN single point with electric field gradients (10 atoms, 968 k-points): 36 s on 4 vCPUs (AMD EPYC).", "r²SCAN single point (10 atoms, 432 k-points): 26 s on 4 vCPUs (AMD EPYC).", "Together these used 12 vCPU-minutes."]}}